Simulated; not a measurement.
{"formula": "Rb2Cd3ScF12", "space_group": "R-3m", "property": "electric field gradients and quadrupole couplings", "method": {"name": "r²SCAN", "program": "dft", "known_error": "In our tests on 74 crystals, none a known magnet or with a U, 83 quadrupole couplings lay typically 10% from the measured ones, but small ones can be far off, and in four salts with nearly degenerate d orbitals Fe's Mössbauer splittings were mostly 1.6 to 3 times too large."}, "notes": ["The gradients are for atoms at rest. Vzz is the tensor's principal value of largest size. A coupling is the size of eQVzz/h, for the isotope's tabulated quadrupole moment Q (Stone, IAEA, INDC(NDS)-0833, 2021). A site's number counts its element's sites in the structure's order.", "The gradients are those of the magnetic state, whose order, uneven filling of the orbitals or slight distortion can give a site a gradient or an asymmetry that the structure's symmetry forbids. Where it makes a site's atoms differ, the largest is given. An NQR line leaves out the hyperfine field of that order, which would split it.", "The remaining notes are on the crystal's structure and ground state.", "r²SCAN can give a metal moments that are too large, or that the real one lacks, and can choose the wrong order."], "caution": "Some of these results are doubtful; see the notes after them.", "structure": {"cell": {"a": 7.73, "c": 19.563}, "sites": [["Rb", "6c", 0, 0, 0.3891], ["Cd", "9d", 0.5, 0, 0.5], ["Sc", "3a", 0, 0, 0], ["F", "18h", 0.1245, 0.8755, 0.9426], ["F", "18h", 0.1397, 0.8603, 0.1963]], "relaxed_in": "r²SCAN", "starting_structure": "a calculated one from the Alexandria database"}, "values": {"sites": {"Rb": {"Vzz_1e21_V_per_m2": 0.96, "asymmetry": 0.0, "isotope": "87Rb", "quadrupole_coupling_size_MHz": 3.1, "highest_NQR_line_MHz": 1.55}, "Cd": {"Vzz_1e21_V_per_m2": 5.14, "asymmetry": 0.3}, "Sc": {"Vzz_1e21_V_per_m2": 0.8, "asymmetry": 0.0, "Vzz_axis": "along c", "isotope": "45Sc", "quadrupole_coupling_size_MHz": 4.27, "highest_NQR_line_MHz": 0.916}, "F1": {"Vzz_1e21_V_per_m2": 5.02, "asymmetry": 0.41}, "F2": {"Vzz_1e21_V_per_m2": 11.7, "asymmetry": 0.46}}}, "ground_state": {"method": "r²SCAN", "program": "dft", "energy_above_hull_meV_per_atom": 78, "magnetic_order": "ferromagnetic", "kind_of_order_is_decided_in_this_method": false}, "notes_on_the_results": {"notes": ["At Rb, Cd, F1 and F2, a coarser mesh of k-points may change the gradient by up to a quarter, or by 0.04 × 10²¹ V/m² where it is small.", "The remaining notes are on the crystal's structure and ground state.", "The magnetic order is undecided, since a rougher run with opposed spins, which are slight within the atomic spheres, ended near or below parallel spins and wasn't followed up.", "The crystal's carriers and moments are those of holes in its anions' p bands. A functional without exact exchange spreads such holes too far, and so can a hybrid on the same symmetric structure. A real crystal would probably trap them, on single anions or in bonds between two, and not be a magnetic metal."]}, "run_times": {"this_property": ["r²SCAN single point with electric field gradients, 2 runs (18 atoms, spin-polarised): 42 s (320 k-points) and 78 s (9×9×9 k-mesh) on 16 vCPUs (Intel Xeon)."]}}